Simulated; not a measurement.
{"formula": "Cu5Ge2S7", "space_group": "Cc", "property": "relaxed structure and formation energy", "method": {"name": "r²SCAN", "program": "dft", "known_error": "On compounds other than oxides and halides in our tests, it missed measured formation enthalpies by 0.06 eV per atom and volumes by 1.6% on average. Its competing phases and elements may have used any of our builds. Put on one zero, their energies agreed within 0.13 meV per atom in nine of ten, but about one magnetic run in fifty ended in another state."}, "notes": ["A learned potential took the relaxation's first steps, and DFT finished it. No distortion of lower symmetry was looked for, except any that an order of spins or orbitals brings, so the crystal may be unstable against one.", "The hull is built from a list of measured and predicted phases of these elements, in the same method. Most of those were relaxed by a learned potential and then loosely by DFT, which in a few left the potential's cell as it was.", "In our tests the cohesive energies of 22 transition metals missed by 0.4 eV per atom on average, and a compound carries its elements' errors in proportion.", "The states at the Fermi level are averaged over about 0.1 eV.", "A label such as Cu1 counts that element's sites, in the structure's order.", "The formation energy is relative to fcc Cu, diamond Ge and orthorhombic S₈."], "values": {"formation_energy_eV_per_atom": -0.419, "energy_above_hull_meV_per_atom": 9, "cohesive_energy_eV_per_atom": 3.84, "band_gap_eV": 0.0, "states_at_fermi_level_per_eV_per_atom": 0.42, "unenhanced_sommerfeld_coefficient_mJ_per_K2_per_mol_of_atoms": 0.98, "density_g_per_cm3": 4.5, "volume_Å3_per_atom": 18.1, "magnetic_order": "none", "dimensions_of_bonding": 3, "is_polar": true, "nearest_neighbours_Å": {"Ge–S": 2.23, "Cu–S": 2.26}, "neighbours": {"Cu1, Cu2, Cu3, Cu4 and Cu5": "4 S at 2.26 to 2.33 Å [CuS₄ tetrahedron, angles 105 to 115°]", "Ge1 and Ge2": "4 S at 2.23 to 2.35 Å [GeS₄ tetrahedron, angles 106 to 113°]", "S1, S2, S3, S5, S6 and S7": "1 Ge at 2.23 to 2.24 Å and 3 Cu at 2.26 to 2.30 Å", "S4": "2 Cu at 2.31 and 2.33 Å and 2 Ge at 2.33 and 2.35 Å"}, "shortest_distances_of_other_pairs_Å": {"Cu–Cu": 3.6, "Cu–Ge": 3.61, "Ge–Ge": 3.8}, "lowest_mixture_of_other_formulas": [{"formula": "Cu3GeS4", "space_group": "I-42m", "share_of_atoms": 0.952, "formation_energy_eV_per_atom": -0.429, "structure_is_from": "Alexandria"}, {"formula": "GeS2", "space_group": "P2_1/c", "share_of_atoms": 0.036, "formation_energy_eV_per_atom": -0.402, "structure_is_from": "the Materials Project"}, {"formula": "Ge", "share_of_atoms": 0.012}], "energy_above_that_mixture_meV_per_atom": 4}, "structure": {"cell": {"a": 16.496, "b": 6.392, "c": 9.621, "beta": 92.29}, "sites": [["Cu", "4a", 0, 0.155, 0], ["Cu", "4a", 0.0691, 0.3287, 0.3548], ["Cu", "4a", 0.2142, 0.3372, 0.0746], ["Cu", "4a", 0.2851, 0.1746, 0.4354], ["Cu", "4a", 0.4289, 0.1696, 0.1458], ["Ge", "4a", 0.1392, 0.169, 0.7092], ["Ge", "4a", 0.3579, 0.3385, 0.7781], ["S", "4a", 0.035, 0.3329, 0.8039], ["S", "4a", 0.1061, 0.1622, 0.1582], ["S", "4a", 0.1738, 0.3338, 0.5163], ["S", "4a", 0.2486, 0.1654, 0.8735], ["S", "4a", 0.3191, 0.3325, 0.2332], ["S", "4a", 0.3926, 0.1643, 0.588], ["S", "4a", 0.4585, 0.326, 0.9419]], "relaxed_in": "r²SCAN", "before_relaxation": {"source": "a guess, made by putting other elements into another crystal's structure, and relaxing or resizing it with learned potentials", "space_group": "Cc", "cell": {"a": 16.467, "b": 6.395, "c": 9.657, "beta": 92.43}, "sites": [["Cu", "4a", 0, 0.1562, 0], ["Cu", "4a", 0.069, 0.3293, 0.3567], ["Cu", "4a", 0.2141, 0.3352, 0.0749], ["Cu", "4a", 0.2849, 0.171, 0.4356], ["Cu", "4a", 0.4282, 0.1684, 0.1454], ["Ge", "4a", 0.1386, 0.1687, 0.7094], ["Ge", "4a", 0.3577, 0.3396, 0.7791], ["S", "4a", 0.035, 0.3327, 0.8046], ["S", "4a", 0.1061, 0.1622, 0.1601], ["S", "4a", 0.1744, 0.3332, 0.5184], ["S", "4a", 0.2481, 0.1672, 0.8734], ["S", "4a", 0.3191, 0.3319, 0.2349], ["S", "4a", 0.3926, 0.1666, 0.5896], ["S", "4a", 0.4582, 0.326, 0.9426]]}}, "notes_on_the_results": {"notes": ["Through their 4 S, Cu1, Cu2 and Cu5 each share corners with 8 Cu (Cu–S–Cu 105 to 113°) and 4 Ge. Through their 4 S, Cu3 and Cu4 each share corners with 7 Cu (Cu–S–Cu 105 to 113°) and 5 Ge. Through its 4 S, each Ge shares corners with 11 Cu and 1 Ge (Ge–S–Ge 108°).", "The crystal lies 9 meV per atom above another structure of this formula, one built by analogy with a form of Cu₅Sn₂S₇, in space group C2. That structure has a formation energy of −0.427 eV per atom and 18.1 Å³ per atom, and is listed with 14 atoms in its primitive cell. On its own mesh of k-points, that structure's gap is zero in r²SCAN.", "The relaxed crystal is itself among the listed phases, one built by analogy with a form of Cu₅Si₂S₇.", "No lower state came from starting with parallel or opposed spins.", "Its Fermi level lies about 0.3 eV below a gap of about 0.9 eV, with 2 holes between them for every 28 atoms."]}, "run_times": {"relaxation_and_ground_state": ["The learned potential PET-MAD, first guess at the structure, which DFT may not use (28 atoms): 12 s on 4 vCPUs (AMD EPYC).", "r²SCAN single point, 16 runs: from 19 s (28 atoms, 72 k-points, light settings) to 56 s (28 atoms, 72 k-points, spin-polarised, light settings) on 16 vCPUs (AMD EPYC), summing to 11 min.", "r²SCAN relaxation (28 atoms, 80 k-points, 4 steps): 46 s on 16 vCPUs (AMD EPYC).", "r²SCAN single point with band energies (28 atoms, 96 k-points, bands at 157 k-points): 2.1 min on 16 vCPUs (AMD EPYC).", "Together these used 3.7 vCPU-hours."]}}